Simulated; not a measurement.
{"what": "Modifying a surface, as before an etch: NH₂ replaced by F, on a rearranged form of α-cristobalite SiO₂(101) with NH₂", "coverage": "2 exchanges in the cell, which is 1.2 per nm², or 1/2 for each (1×1) cell of the unreconstructed face", "series": "The coverage changes, through 1, 2, 4, 6 and 8 in the cell.", "method": "Plane-wave PAW DFT in our DFT code, with a smooth cutoff centred on 570 eV, a Γ-centred 2×2 mesh, a dipole correction, and Gaussian smearing of 0.02 eV, extrapolated to zero. Slabs and gases were relaxed in r²SCAN+rVV10. RPBE, rev-vdW-DF2 and HSE06 are single points on the r²SCAN+rVV10 structures and lattice, and of those only rev-vdW-DF2 has dispersion. The cell keeps the untreated lattice, so a modified layer can be strained. Energies have no zero-point, thermal or spin–orbit terms, and none is a barrier. Each slab's energy had a search for lower electronic states, spin-polarised ones included (a lighter one in HSE06). Each gas is the lowest of a few shapes, in each functional's own lowest spin, which needn't be the measured ground state.", "starting_surface": "H₂₄N₈O₅₆Si₃₂, over 163.2 Å². The slab was cut from the bulk crystal, with two sheets of tetrahedra. Its lowest layers are held at the bulk's places, and their cut bonds are capped with H. Its top was annealed with the learned potential PET-MAD-S 1.6, and r²SCAN+rVV10 then chose among several forms. Its top sheet keeps the crystal's tilts. In r²SCAN+rVV10 another pattern of tilts is lower, by 9 meV for each NH₂. All that, and any count in its name, describes the surface as it was first made. A further search with nothing added, on learned potentials and then in DFT, found a rearranged form, which is the start here. Its energy against the first, in eV a cell, is -0.12 in r²SCAN+rVV10, +0.04 in RPBE and -0.10 in rev-vdW-DF2. Back bonds broken: none. New ones: none. A real surface needn't have this form.", "search": "Basin hopping with short anneals, on the learned potentials PET-MAD-XS and PET-MAD-S (1.6), which have no spin, tried 4,734 structures, with the added atoms on the surface, in its bonds and beneath it. The lowest from a search that began on the surface as it was first made was a start and a candidate too. The lowest structures with other added elements were also tried here, first on a learned potential. The surface's own atoms could move, but none was added or lost beyond the exchange, which fixes only the net composition. A structure didn't count if a molecule had come off (but for a hydride that hydrogen bonds hold), if two like added atoms had bonded, if one lay among the held atoms, or if it stood over 6 Å above the starting top. DFT calculated 15 of them and relaxed 10, with PET-MAD-S choosing the optimiser's steps. The lowest in this cell needn't be the real surface's form, nor one that it can reach.", "known_errors": "This surface's values haven't been checked against measurements. On elemental metals, r²SCAN+rVV10 overbound 14 measured adatoms by a mean 12% of their bonds (0.41 eV), and RPBE erred by 5%. Against nine measured enthalpies of reactions among main-group gases, the bare electronic energies were off by a mean 2% (0.16 eV) in r²SCAN+rVV10, 8% in RPBE, 5% in rev-vdW-DF2 and 2% in HSE06. Against four of tungsten's fluorides, which also lack spin–orbit coupling, r²SCAN+rVV10 overbound by a mean 7% (0.9 eV). Removal energies haven't been checked against measurements, and aren't etch rates. They can jump by several eV between coverages, with how well the hole heals. Of about 1,600 whose remaining atoms another calculation also reached, a fifth were over 10% lower with the rest in its lowest known form. RPBE's removal energies can be far below the others'. In one test each on Si, TiN and HfO₂, relaxing the slabs in RPBE at its own volume raised them by 1, 5 and 19% (up to 0.65 eV), which closed under a fifth of that difference. A second search, twice as hard and from another seed, ended over 0.05 eV a cell above or below the first in 3 of 78 plain overlayers, and in 33 of 76 rebuilt layers. Those 33 differed by a median 3% of the mean reaction energy (0.04 eV), and four by over 10%. On the same structures and one k-point, VASP differed from our DFT code by a mean 0.7% in both 173 reaction energies (0.01 eV) and 100 removal energies (0.03 eV).", "lowest_structure_in_r²SCAN+rVV10": "The added atoms lie on the surface, and break none of its back bonds.", "reaction_energies_eV (negative is downhill)": [{"reaction": "NH₂(surface) + HF(g) → F(surface) + NH₃(g)", "mean_from_the_starting_surface": {"r²SCAN+rVV10": -0.84, "RPBE": -0.97, "rev-vdW-DF2": -0.77, "HSE06": -0.87}, "methods_on_its_sign": "they agree", "mean_from_1_to_2_in_the_cell": {"r²SCAN+rVV10": -0.87, "RPBE": -1.06, "rev-vdW-DF2": -0.81, "HSE06": -0.91}}, {"reaction": "NH₂(surface) + 1/2 F₂(g) → F(surface) + 1/2 N₂(g) + H₂(g)", "mean_from_the_starting_surface": {"r²SCAN+rVV10": -2.66, "RPBE": -2.86, "rev-vdW-DF2": -2.64, "HSE06": -2.67}, "methods_on_its_sign": "they agree"}], "the_modified_layer": {"about": "All in r²SCAN+rVV10, as means over each group. For the surface's own atoms, two numbers are the values before and after the modification. Bonds are judged by distance. A back bond joins two of the starting surface's atoms, other than H and terminal groups, and counts as broken once it's 25% longer or another atom has gone into it. ICOHP (more negative for a stronger covalent bond, and not a bond energy) and the bond order ICOBI come from our DFT code's own, still provisional projection, and compare only between bonds of the same elements. Bader's charges are left out where their basins are in doubt. Löwdin's depend on the projection, and show only trends.", "added_atoms": [{"atoms": "2 F, bonded to 1 Si", "height_over_those_Å": 1.46, "Bader_charge_e": -0.87, "Löwdin_charge_e": -0.49, "F–Si": {"length_Å": 1.584, "ICOHP_eV": -8.92, "ICOBI": 0.66}}], "lowest_and_highest_added_atom_over_the_starting_top_Å": [-1.33, -0.94], "mean_distance_to_the_nearest_like_added_atom_Å": {"F": 3.68}, "the_surface's_atoms": [{"atoms": "2 Si, bonded to 1 F of the added atoms", "rise_Å": -0.05, "Bader_charge_e": [3.33, 3.37], "change_of_Löwdin_charge_e": 0.14, "back_bonds_an_atom": {"before": 3.0, "kept": 3.0}, "kept_back_bonds": {"to": "O", "length_Å": [1.622, 1.607], "ICOHP_eV": [-8.89, -9.18], "ICOBI": [0.746, 0.776]}}], "broken_back_bonds_in_the_cell": 0}, "levels_eV": {"about": "The edges are the highest filled and lowest empty levels on the mesh, from the vacuum over the top face. The whole slab's are often states of its untreated back, so the upper half's take only levels with a third or more of their weight above about the starting slab's middle, and can jump by 1 eV or more as a level crosses that share. They are a thin slab's, which may be surface states, and aren't the bulk's ionisation energy or electron affinity.", "edges": {"r²SCAN+rVV10": {"before": {"whole_slab": [-5.96, -0.47], "upper_half": [-5.96, -0.47]}, "after": {"whole_slab": [-6.14, -0.8], "upper_half": [-6.14, -0.8]}}, "HSE06": {"before": {"whole_slab": [-6.72, -0.58], "upper_half": [-6.72, -0.58]}, "after": {"whole_slab": [-6.92, -0.8], "upper_half": [-6.92, -0.8]}}}, "rise_of_the_vacuum_level_over_the_held_atoms'_potential": {"r²SCAN+rVV10": 0.64, "RPBE": 0.62, "rev-vdW-DF2": 0.62, "HSE06": 0.65}}, "other_structures": {"others_that_r²SCAN+rVV10_relaxed_to_within_0.01_to_0.2_eV_a_cell": 5, "some_with_other_sites_or_bonds (which needn't be the next lowest)": [{"r²SCAN+rVV10_energy_above_this_one_eV_a_cell": 0.58, "added_atoms": "1 F bonded to 1 Si; 1 F bonded to 1 Si, with at least one of those over 0.6 Å above it. Broken bonds of the surface's own: 0."}]}, "structure": {"about": "Relaxed in r²SCAN+rVV10, in Cartesian Å, and without its 56 deepest atoms.", "cell": [[12.857, 0.0, 0.0], [-2.052, 12.692, 0.0], [0.0, 0.0, 29.0]], "added": ["F 8.68 8.49 10.19", "F 5.07 7.92 9.81"], "others": ["H 0.08 5.42 11.09", "H 3.83 2.20 11.07", "H 5.50 11.12 10.84", "H 1.17 10.72 10.74", "H 8.69 4.23 10.72", "H 12.31 1.21 10.72", "H 2.24 1.92 10.61", "H 11.37 5.09 10.61", "H 3.88 11.34 10.53", "N 4.81 11.69 10.38", "N -0.52 5.16 10.32", "N 3.20 2.01 10.31", "H 8.60 5.77 10.14", "H 1.32 12.24 10.09", "H -0.38 2.73 10.06", "N 8.94 4.83 9.95", "N 1.49 11.25 9.94", "N -0.20 1.74 9.93", "O 1.02 6.88 8.87", "O 4.76 3.70 8.86", "O 8.50 0.52 8.85", "O 10.16 10.08 8.84", "Si 5.11 12.28 8.83", "Si -0.27 5.91 8.81", "Si 3.45 2.74 8.80", "Si 8.87 9.12 8.75", "O 7.54 9.95 8.41", "O 11.27 6.77 8.39", "Si 1.29 10.60 8.38", "O 2.14 3.61 8.38", "O 5.88 0.46 8.38", "Si 8.74 4.21 8.37", "Si 12.47 1.08 8.37", "Si 4.99 7.37 8.32", "O 2.13 9.21 8.29", "O -1.57 12.41 8.27", "O 9.61 2.85 8.27", "O 5.88 6.03 8.25", "O -0.23 10.19 7.95", "O 3.47 7.01 7.95", "O 7.23 3.82 7.94", "O 10.96 0.65 7.94", "Si 2.00 7.67 7.85", "Si 9.49 1.29 7.84", "Si 5.75 4.46 7.84", "Si -1.69 10.86 7.84", "O 9.05 7.92 7.69", "O 5.33 11.14 7.68", "O -0.07 4.79 7.64", "O 3.65 1.62 7.63", "O 5.58 8.51 7.35", "O 9.29 5.33 7.33", "O 1.85 11.69 7.33", "Si 6.33 9.94 7.32", "O 0.16 2.18 7.31", "Si 10.08 6.74 7.31", "Si 4.68 0.43 7.30", "Si 0.95 3.59 7.30"]}, "run_times": ["r²SCAN+rVV10 relaxation of the starting surface in our DFT code, with other functionals' single points, 2 runs (120 atoms): 847 to 1,599 s each on 16 vCPUs (AMD EPYC 9755, Intel Xeon).", "r²SCAN+rVV10 relaxations of a gas in our DFT code, with other functionals' single points, 5 runs (2 to 4 atoms): 29 to 1,851 s each on 8 vCPUs (AMD EPYC).", "r²SCAN+rVV10 relaxations with the treatment undone, in our DFT code (120 atoms): 674 s on 16 vCPUs (Intel Xeon).", "HSE06 single points in our DFT code, from r²SCAN+rVV10's states, 2 runs (116 to 120 atoms): 43 to 45 s each on one H100.", "basin hopping on the learned potentials PET-MAD-XS and PET-MAD-S (1.6), 3 runs (116 atoms): 1,249 to 1,747 s each on 16 vCPUs (Intel Xeon).", "r²SCAN+rVV10 relaxations of a coverage's candidates in our DFT code, with other functionals' single points (116 atoms): 2,902 s on 16 vCPUs (Intel Xeon).", "relaxations with a learned potential, and not DFT, 2 runs (116 atoms): 1 s each on one shared H100.", "a look for atoms to remove, on the learned potential PET-MAD-S (1.6): 3 s on 16 vCPUs (Intel Xeon)."]}